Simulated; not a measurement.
{"formula": "SrIn2Ga2", "space_group": "I4/mmm", "property": "relaxed structure and formation energy", "method": {"name": "r²SCAN", "program": "dft", "known_error": "On alloys and other crystals with few anions or none in our tests, it missed measured formation enthalpies by 0.05 eV per atom and volumes by 1.5% on average. Its competing phases and elements may have used one too. Put on one zero, their energies agreed within 0.13 meV per atom in nine of ten, but about one magnetic run in fifty ended in another state."}, "notes": ["A learned potential took the relaxation's first steps, and DFT finished it. No distortion of lower symmetry was looked for, except any that an order of spins or orbitals brings, so the crystal may be unstable against one.", "The hull is built from a list of measured and predicted phases of these elements, in the same method. Most of those were relaxed by a learned potential and then loosely by DFT, which in a few left the potential's cell as it was.", "The states at the Fermi level are averaged over about 0.1 eV.", "The formation energy is relative to fcc Sr (ferromagnetic in r²SCAN, unlike the real metal; the moments lower that metal by about 8 meV per Sr atom), tetragonal In and α-Ga.", "Our list of phases has no other structure of this formula, so none was compared."], "values": {"formation_energy_eV_per_atom": -0.44, "energy_above_hull_meV_per_atom": 3, "cohesive_energy_eV_per_atom": 2.89, "band_gap_eV": 0.0, "states_at_fermi_level_per_eV_per_atom": 0.2, "unenhanced_sommerfeld_coefficient_mJ_per_K2_per_mol_of_atoms": 0.47, "density_g_per_cm3": 6.15, "volume_Å3_per_atom": 24.66, "magnetic_order": "none", "dimensions_of_bonding": 3, "is_polar": false, "nearest_neighbours_Å": {"Ga–Ga": 2.48, "In–Ga": 2.82, "Sr–Ga": 3.54}, "neighbours": {"Sr": "8 Ga at 3.54 Å and 8 In at 3.66 Å", "In": "4 Ga at 2.82 Å, 4 In at 3.31 Å and 4 Sr at 3.66 Å [distorted cuboctahedron]", "Ga": "1 Ga at 2.48 Å, 4 In at 2.82 Å and 4 Sr at 3.54 Å"}, "lowest_mixture_of_other_formulas": [{"formula": "SrGa4", "space_group": "I4/mmm", "share_of_atoms": 0.5, "formation_energy_eV_per_atom": -0.479, "structure_is_from": "the Materials Project"}, {"formula": "SrIn4", "space_group": "I4/mmm", "share_of_atoms": 0.5, "formation_energy_eV_per_atom": -0.407, "structure_is_from": "the Materials Project"}], "energy_above_that_mixture_meV_per_atom": 3}, "structure": {"cell": {"a": 4.682, "c": 11.247}, "sites": [["Sr", "2a", 0, 0, 0], ["In", "4d", 0, 0.5, 0.25], ["Ga", "4e", 0, 0, 0.3899]], "relaxed_in": "r²SCAN", "before_relaxation": {"source": "a calculated one from the Alexandria database", "space_group": "I4/mmm", "cell": {"a": 4.713, "c": 11.506}, "sites": [["Sr", "2a", 0, 0, 0], ["In", "4d", 0, 0.5, 0.25], ["Ga", "4e", 0, 0, 0.3902]]}}, "notes_on_the_results": {"notes": ["The relaxed crystal is itself among the listed phases, one built by analogy with a form of SrGa₂Al₂.", "No moments survive from a start with parallel spins.", "Its electrons could fill whole bands, but these overlap the next by at least 0.98 eV."]}, "run_times": {"relaxation_and_ground_state": ["The learned potential PET-MAD, first guess at the structure, which DFT may not use (5 atoms): 12 s on 4 vCPUs (AMD EPYC).", "r²SCAN single point, 4 runs (5 atoms): from 8 s (75 k-points, spin-polarised) to 15 s (864 k-points) on 4 vCPUs (AMD EPYC), summing to 43 s.", "r²SCAN relaxation (5 atoms, 400 k-points, 5 steps): 12 s on 4 vCPUs (AMD EPYC).", "r²SCAN single point with band energies (5 atoms, 400 k-points, bands at 153 k-points): 16 s on 4 vCPUs (AMD EPYC).", "Together these used 5.5 vCPU-minutes."]}}